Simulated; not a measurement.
{"formula": "BaLa2PtO5", "space_group": "P4/mbm", "property": "barrier to an ion's migration", "of": {"ion": "Ba", "charge": 2, "mechanism": "vacancy", "path": "the easiest"}, "method": {"name": "r²SCAN in a supercell, on paths from nudged elastic bands in the learned potential PET-MAD", "program": "The DFT code, with UPET 0.3.1 and ASE 3.30 for the paths", "known_error": "For doubly charged ions in crystals without moments we have compared only four barriers with measurements, which plain r²SCAN missed by 0.1 to 0.3 eV, three of them too low; the highest of those barriers is about 2.7 eV."}, "notes": ["The barrier is the least energy, above the lowest form of one isolated vacancy, at which the hops that were found join into an endless path. The energy to make the vacancy, its binding to other defects, and zero-point motion are left out.", "The supercell has 72 atoms and repeats every 11.4 Å, with the crystal's lattice held. The vacancy is made by removing Ba²⁺, against a uniform background charge, so no polaron goes with it.", "The potential's own figures and the size corrections come from structures that the learned potential PET-MAD relaxed and DFT didn't. The potential was trained on r²SCAN, and has no notion of charge.", "Each energy has its own size correction, for the strain between the defect and its periodic copies, which the potential finds in a cell of 288 atoms. By a sum over point charges, the charge's interaction with its copies makes the barrier too high by about 1.3 eV divided by the static permittivity, which wasn't calculated.", "Fixed settings of the search for hops, unless a run says otherwise: BFGS relaxes the defect's forms to 0.015 eV/Å or for 150 steps, whichever comes first. Each hop is first relaxed halfway along, in up to 5 of the roomiest ways past the atoms in between. Only hops that may bear on a barrier, and a few more, get a band, by one of those ways. Another way gets one only if its middle lies below that band's top, so a lower way can be missed. A band starts with 5 to 9 images between its ends, and has springs of 1 eV/Å² and the improved tangent. FIRE moves it to 0.3 eV/Å or for 25 steps, and then, with its top image climbing and looser limits for the others, to 0.04 eV/Å or for 80 steps. A band that passes a resting place is split there. A top image that hasn't settled is then moved on its own, by BFGS. A hop is given up if its ends relax to other places, if over 0.12 eV/Å is left on its top image, or if an atom jumps over 2.2 Å between images. In a larger cell BFGS relaxes each form and saddle to 0.01 eV/Å or for 110 steps, with a saddle kept from moving along its unstable mode, or along its band if none is found. It counts as lost there if its fastest atom's distance to one of its 4 nearest neighbours changes by over 0.3 Å. Any band still running 120 minutes into the search is stopped, and so is any relaxation at 180 minutes.", "Fixed settings of the denser bands in PET-MAD: up to 12 hops that still have no saddle, and may decide the easiest path or the barrier that was asked for, get such bands from two starts, and keep the lower. Those have 7 to 35 images between their ends, whatever number the run has set, and springs of 5 eV/Å². FIRE moves them whole for up to 250 steps, and only then do their top images climb, by BFGS. They are given up 220 minutes into the search, and in this potential the search's other two limits on time are 180 minutes longer than usual.", "Fixed settings of DFT's correction of a hop: it takes up to 10 quasi-Newton steps, which start from the potential's force constants and move no atom over 0.2 Å. They end once the next is predicted to change the energy by under 0.02 eV, or 0.06 after the last that is allowed, and that change is added. A saddle whose first forces reach 0.15 eV/Å (rms) is also tested by a step off it, if any step is left.", "The values leave out spin–orbit coupling.", "The remaining notes are on the crystal's structure and ground state.", "In our tests on compounds of Rh, Ir, Pd, Pt or Au with oxygen or a halogen, the gap in r²SCAN was typically 30 to 50% narrower than HSE06's, which may itself be too wide.", "With spin–orbit coupling a gap in r²SCAN is usually too narrow, so it needn't be nearer the real one than the gap without."], "caution": "Some of these results are doubtful; see the notes after them.", "values": {"barrier_eV": 4.31, "path_crosses_the_crystal": "in the ab plane", "hops_calculated_in_DFT": [{"between": "two Ba sites", "length_Å": 4.88, "direction": "along ⟨110⟩", "saddle_above_the_lowest_form_eV": 4.31}], "neighbours_of_the_moving_ion": {"at_the_limiting_saddle": "2 O at 2.34 Å and 2 Pt at 2.68 to 2.90 Å", "nearest_other_atom_there": "O at 3.10 Å", "nearest_O_there_had_they_not_moved": "1.99 Å", "nearest_O_when_it_is_on_its_lattice_site": "10 at 2.97 to 3.04 Å"}, "size_correction_in_the_barrier_eV": -0.34, "by_the_learned_potential_alone": {"barrier_eV": 4.15, "energies_along_the_limiting_hop_without_size_correction_eV": [0.01, 0.3, 1.08, 2.42, 3.85, 4.49, 3.96, 2.55, 1.17, 0.32, 0.0], "limiting_hop_bows_by_Å": 0.3}}, "structure": {"cell": {"a": 6.908, "c": 5.945}, "sites": [["Ba", "2a", 0, 0, 0], ["La", "4h", 0.1753, 0.6753, 0.5], ["Pt", "2d", 0, 0.5, 0], ["O", "2b", 0, 0, 0.5], ["O", "8k", 0.3586, 0.8586, 0.2464]], "relaxed_in": "r²SCAN", "starting_structure": "a measured one from the Crystallography Open Database"}, "ground_state": {"method": "r²SCAN", "program": "dft", "energy_above_hull_meV_per_atom": 0, "magnetic_order": "none"}, "notes_on_the_results": {"notes": ["On the potential's vacancy and saddle, r²SCAN found forces of 0.25 eV/Å (rms). Relaxing them in r²SCAN moved atoms by up to 0.06 Å. That took 1 step for the vacancy and 1 step for the saddle.", "No barrier is given for all three directions, since the search in the learned potential found no path in all three directions among the hops of up to 8.9 Å that it screened. It dropped 3 of those, for lying over about 5 eV halfway or for sliding to another resting place. Longer hops weren't tried.", "The potential's own barrier is rough, as any over 3 eV is, since a potential learns few cells that are so squeezed.", "In the supercell the potential has 4.49 eV for the saddle that limits its own easiest path, and on the same structures, with no atom moved, a second potential, PET-OMat, has 4.73 eV.", "The search follows a limited number of forms and hops, and can miss a lower path. Of 4 candidate hops, 1 was followed to a saddle."]}, "run_times": {"this_property": ["The learned potential PET-MAD, relaxations and nudged elastic bands for a vacancy's hops, then single points of the smaller cell in PET-OMat (71 atoms, at least 1 path, minima and saddles relaxed again with 287 atoms): 5.0 min on 16 vCPUs (AMD EPYC).", "The learned potential PET-MAD, finite-difference Hessian to precondition DFT's steps, 2 runs (71 atoms): 66 to 78 s each on 4 vCPUs (AMD EPYC).", "r²SCAN single point, 5 runs (71 atoms, 1 k-point, charged cell): 50 to 70 s each on 4 vCPUs (Intel Xeon), summing to 5.0 min.", "Together these used 1.8 vCPU-hours."]}}